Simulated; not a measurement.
{"formula": "Cs3K2NpO6", "space_group": "C2/m", "property": "effective masses", "method": {"name": "r²SCAN without spin–orbit coupling or phonons, as the bare bands' conductivity masses, averaged over each edge's carriers at 300 K", "program": "The DFT code and BoltzTraP2 26.3.1"}, "notes": ["A carrier's mass is the harmonic mean over directions.", "The distance to the next band is the least at one k-point, among the states within 0.1 eV of the edge.", "A density-of-states mass gives the effective density of states at 300 K, and can lie under the conductivity mass where a band isn't parabolic.", "Values are capped at 50 mₑ. A heavier mass is only rough, and the interpolation's noise can make it far too light.", "In reality an actinide's 5f bands are much changed by spin–orbit coupling and by correlation, which are left out, so the figures for any edge that is made of them are only a rough guide.", "Coordinates of k are in the reciprocal axes of the conventional cell.", "The remaining notes are on the crystal's structure and ground state.", "Where empty 5f levels set the gap, that in r²SCAN can be far narrower than a hybrid functional's, and we haven't tested it against measurement.", "With spin–orbit coupling a gap in r²SCAN is usually too narrow, so it needn't be nearer the real one than the gap without."], "caution": "Some of these results are doubtful; see the notes after them.", "values": {"electron_mass_mₑ": "over 50", "electron_masses_by_direction_mₑ": {"at 3° from [101]": "over 50", "at 6° from [10−1]": "over 50", "along b": "over 50"}, "electron_density_of_states_mass_mₑ": 36, "effective_density_of_conduction_states_at_300_K_per_cm3": 5.5e+21, "conduction_bottom_at": "zone-boundary point k = (0, 1, 0.5)", "distance_to_the_next_conduction_band_eV": 0.88, "hole_mass_mₑ": 3.2, "hole_masses_by_direction_mₑ": {"at 4° from the normal to the ab plane": 1.9, "at 4° from a": 4.0, "along b": 6.9}, "hole_density_of_states_mass_mₑ": 8.7, "effective_density_of_valence_states_at_300_K_per_cm3": 6.5e+20, "valence_top_at": "zone-boundary point k = (0.5, 0.5, −0.5)", "distance_to_the_next_valence_band_eV": 0.0}, "structure": {"cell": {"a": 6.655, "b": 11.506, "c": 6.906, "beta": 107.85}, "sites": [["Cs", "2a", 0, 0, 0], ["Cs", "4g", 0, 0.3268, 0], ["K", "4h", 0, 0.1661, 0.5], ["Np", "2d", 0, 0.5, 0.5], ["O", "4i", 0.313, 0, 0.6868], ["O", "8j", 0.1843, 0.3754, 0.6756]], "relaxed_in": "r²SCAN", "starting_structure": "a calculated one from the Alexandria database"}, "ground_state": {"method": "r²SCAN", "program": "dft", "energy_above_hull_meV_per_atom": 7, "magnetic_order": "none"}, "notes_on_the_results": {"notes": ["The conduction band comes within 0.02 eV of its bottom at the zone-boundary point k = (0.5, 0.5, −0.5) too.", "Electrons, whose edge lies at the zone-boundary point k = (0, 1, 0.5): 440 mₑ at 3° from [101], 980 at 6° from [10−1] and 990 along b, with a harmonic mean of 700. Their band comes within 0.02 eV of that edge at the zone-boundary point k = (0.5, 0.5, −0.5), where the gap counts as direct. Their density-of-states mass, with all bands and valleys, is 36.5 mₑ. At the edge's own wavevector, the next band lies 0.93 eV higher. Among the states within 0.1 eV of the edge, that vertical distance falls to about 0.88 eV.", "The gap of these bands, 1.57 eV, is well under HSE06's with spin–orbit coupling, 2.89, so their edges may be other states than the real ones, or have other shapes."], "on_the_method": {"known_error": "We have no test on bands as narrow as its electrons' and holes', whose masses depend strongly on the functional, and whose real carriers often hop as small polarons."}}, "run_times": {"this_property": ["r²SCAN single point with band energies, 5 runs (12 atoms, 36 k-points): from 8 s (bands at 70 k-points) to 34 s (bands at 320 k-points) on 16 vCPUs, summing to 91 s.", "BoltzTraP2, band interpolation and Boltzmann transport (12 atoms, 7 bands, 587 irreducible k-points): 7 s on 4 vCPUs (AMD EPYC).", "Together these used 25 vCPU-minutes."]}}